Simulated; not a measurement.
{"formula": "YScFe10", "space_group": "Pmmm", "property": "orbital make-up of the electronic states", "method": {"name": "r²SCAN, with Löwdin's projections of the states", "program": "our DFT code", "known_error": "In our tests on 61 crystals, our DFT code and VASP agreed within 0.05 eV on a centre and 1 point on a share nine times in ten, but another choice of orbitals often changes a share by 10 to 60% of itself, and typically moves a centre by 0.1 eV, or by 0.3 for an early metal's d and 0.7 for a metal's p."}, "notes": ["Our DFT code projects the states on free atoms' orbitals, made orthogonal by Löwdin's method, and our own script averages over energy, so counts and shares are approximate.", "A shell's centre is the mean energy of the middle 80% of its filled states, over all its element's atoms, and its marks are the means around their 10% and 90% points. Its count includes its share of the bonds, so a formally empty shell has one too.", "Energies are from the Fermi level, and states are counted down to −12 eV, or −17 for Y 4d and Sc 3d. A shell may have gaps between its marks, so its centre is a mean and needn't be a level. Weight in a distant band can pull a mark far out, and the centre too.", "Densities of states are of both spins, and are converged to about 5%, except beside narrow peaks and in dips. Those at the Fermi level are averaged over about 0.1 eV, so beside a steep edge they take in its tail.", "The rest of the states lies in shells that aren't named, such as most elements' outer s, or in no orbital, as between the atoms. Most metals' empty p shells aren't projected on, so their neighbours' counts and shares take in part of that weight.", "The d shells of Y and Sc are wide enough to take in part of the neighbours' states, so their weight in the filled states and at the Fermi level can be too high.", "The remaining notes are on the crystal's structure and ground state.", "r²SCAN puts the magnetic metals Cr, Fe and Co too low in energy beside many of their compounds, so one that has been made can seem unstable, most of all where that element is among its competing phases.", "r²SCAN can give a metal moments that are too large, or that the real one lacks, and can choose the wrong order."], "structure": {"cell": {"a": 3.961, "b": 5.023, "c": 8.724}, "sites": [["Y", "1a", 0, 0, 0], ["Sc", "1g", 0, 0.5, 0.5], ["Fe", "1d", 0.5, 0, 0.5], ["Fe", "1f", 0.5, 0.5, 0], ["Fe", "2q", 0, 0, 0.3397], ["Fe", "2r", 0, 0.5, 0.1758], ["Fe", "4v", 0.5, 0.2516, 0.255]], "relaxed_in": "r²SCAN", "starting_structure": "a calculated one from the Alexandria database"}, "values": {"filled_shells": {"Y 4d": {"electrons_per_atom": 2.3, "centre_eV": -2.18, "lower_mark_eV": -4.6, "upper_mark_eV": -0.4}, "Sc 3d": {"electrons_per_atom": 1.9, "centre_eV": -1.83, "lower_mark_eV": -4.2, "upper_mark_eV": -0.3}, "Fe 3d": {"electrons_per_atom": 6.8, "centre_eV": -2.34, "lower_mark_eV": -4.2, "upper_mark_eV": -0.7}}, "states_at_the_fermi_level_per_eV_per_atom": 0.74, "mean_states_per_eV_per_atom_in_ranges_from_the_fermi_level": {"−1.5 to 0 eV": 1.35, "−0.3 to 0 eV": 1.01, "0 to 0.3 eV": 0.57, "0 to 1.5 eV": 0.66}, "shares_at_the_fermi_level_percent": {"Fe 3d": 71, "Y 4d": 6, "Sc 3d": 5, "the rest": 18}, "states_at_the_fermi_level_per_eV_per_atom_of_its_element": {"Y 4d": 0.51, "Sc 3d": 0.46, "Fe 3d": 0.63}}, "ground_state": {"method": "r²SCAN", "program": "our DFT code", "energy_above_hull_meV_per_atom": 59, "magnetic_order": "ferrimagnetic"}, "notes_on_the_results": {"notes": ["Within 1.5 eV of the Fermi level the density of states, per eV and atom and averaged over about 0.1 eV, is highest (1.80) at −0.85 eV. Within 1.5 eV of the Fermi level it is lowest (0.47) at +0.65 eV."]}, "run_times": {"this_property": ["Our DFT code, r²SCAN single point with density of states (12 atoms, 252 k-points, 1,768-point k-mesh for the density of states, spin-polarised): 74 s on 16 vCPUs (AMD EPYC)."]}}